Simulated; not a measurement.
{"step": "N2H4* → NH2NH* + H*", "face": "Ir(111)", "about": "Part of a network of reactions for the thermal atomic layer deposition of Ir on itself. The slab was cut from the crystal at rev-vdW-DF2's lattice (a = 3.859 Å), and is 11.1 Å thick, with its lowest 67% of atoms held. In rev-vdW-DF2's tests of this slab with Cl, CO and an adatom, a finer k-mesh than the energies' moved an energy of adsorption by up to 0.02 eV (1.0%), a wider cell (where the site was the same) by 0.05 eV (2.3%), and more held layers by 0.06 eV (2.9%), where the percentages are of those energies' mean size.", "method": "Plane-wave PAW DFT in our DFT code. rev-vdW-DF2 made the structures and vibrations, from starts that learned potentials proposed, and r²SCAN+rVV10, optB88-vdW and RPBE are single points on those structures. optB88-vdW is close kin to rev-vdW-DF2, so their agreement shows little, and RPBE has no dispersion, so it binds large fragments too weakly. A star marks what is adsorbed. Each fragment is alone in its cell on a clean face, where a film that grows is crowded and rough. Energies are electronic, with no zero-point energy unless they say so. The slab is Ir96, with its lowest 64 atoms held, in a cell of 1.03 nm² by 27.5 Å, with a dipole correction. Its k-mesh is 2×2 shifted for structures and 3×3 shifted for energies, which are extrapolated from a Gaussian smearing of 0.2 eV. Each energy had a search for lower electronic states. rev-vdW-DF2's also tested for a magnet, and the other methods have spin only where it found one. Wavenumbers are with the slab held still, so by the reduced mass the stretch of a bond to one of its atoms is too low, by up to about half where that atom is much the lighter. Reactants and products are each at their lowest found, and apart, from runs that aren't among those timed here. Free molecules and solids were relaxed in rev-vdW-DF2 too, in cells and meshes of their own, and each method has one cutoff for them and the slab. Atoms count as bonded within 1.22 times the sum of their covalent radii plus 0.1 Å, and hollows of different stacking aren't told apart.", "search": "The learned potential PET-MAD began 18 scans and 40 guesses with the bonds half made, and refined the lowest, which it also tried at 24 other places. Another learned potential climbed from 32 copies of the lowest tops. DFT tried 1 of the lowest paths, and a lower one may exist. Moves between sites and conformers are taken to be faster than the step. One calculator jumped between all these structures, which is the likely cause of any warning on its trajectory's energy.", "known_errors": ["Against 15 barriers of small molecules on Ru, Rh, Ir and NiAl, derived from measurements (three are those of functionals that match molecular beams, one of them RPBE), the mean absolute error was 0.41 eV (46% of the mean size) in rev-vdW-DF2, 0.50 (55%) in r²SCAN+rVV10, 0.35 (39%) in optB88-vdW and 0.16 (18%) in RPBE. On average rev-vdW-DF2 put the 7 from the gas 0.56 eV (77%) too low, the 5 splittings on the surface 0.29 eV (31%) too low and the 3 recombinations 0.28 eV (22%) too high. In rev-vdW-DF2, 29 differences between them of over 0.2 eV (0.87 on average) were 58% off, and 86% had the right sign. So rev-vdW-DF2 missed our pass mark (0.2 eV and 25%, with differences under 50% off and 85% right in sign). RPBE met it. Trends between faces are barely tested. No measured case had a halogen, a precursor or a large ligand, or was on Mo or a silicide.", "A random 162 steps were searched again on PET-MAD alone, about three times as hard and from another seed. In rev-vdW-DF2 its top was over 0.1 eV lower (about 14% of a typical barrier) in 24, and that much higher in 11. Only 10 of the lower ones were converged saddles that lead to the products, and those were at most 0.5 eV lower.", "As a test of the program alone, VASP made r²SCAN+rVV10 single points on the same structures for 1099 steps of smaller fragments without spin. Its barriers differed from our DFT code's by a mean 0.004 eV (0.6% of their mean size), and by at most 0.03."], "outcome": "The top is a saddle that was converged on DFT's forces, with a negative curvature along its mode. DFT relaxations from its two sides gave the structures before and after it. Those could stop at 0.05 eV/Å, so either may be a shelf and no true minimum.", "top_above_the_reactants_eV": {"rev-vdW-DF2": 0.69, "r²SCAN+rVV10": 0.74, "optB88-vdW": 0.71, "RPBE": 0.72, "range": "0.05 eV, 7% of their mean size (0.05 eV without RPBE)"}, "top_above_the_free_molecule_eV": {"rev-vdW-DF2": -1.04, "r²SCAN+rVV10": -1.26, "optB88-vdW": -0.93, "RPBE": -0.02, "range": "1.24 eV, 153% of their mean size (0.33 eV without RPBE)", "signs": "too near zero to tell"}, "reaction_energy_eV": {"rev-vdW-DF2": -0.33, "r²SCAN+rVV10": -0.4, "optB88-vdW": -0.3, "RPBE": -0.24, "range": "0.16 eV, 50% of their mean size (0.10 eV without RPBE)", "signs": "agree"}, "rates": {"about": "By transition-state theory, at kT/h over the highest in free energy of the top and the two sides, with no tunnelling, diffusion or count of equivalent paths. Where two fragments meet, a constant is per site, and is to be multiplied by both coverages. The adsorbate's atoms vibrate harmonically on a rigid slab, with imaginary modes and those under 50 cm⁻¹ raised to that, which understates the entropy of what is loosely bound.", "°C": [200, 300, 400], "forward": {"rev-vdW-DF2_zero_point_change_to_the_top_eV": -0.2, "rev-vdW-DF2_prefactor_over_the_top_at_300_°C_per_s": "2.4e+12", "log10_rate_constant_per_s": {"rev-vdW-DF2": [7.1, 8.1, 8.8], "r²SCAN+rVV10": [6.6, 7.7, 8.4], "optB88-vdW": [6.9, 7.9, 8.6], "RPBE": [6.8, 7.8, 8.5], "range": [0.5, 0.4, 0.4], "range_without_RPBE": [0.5, 0.4, 0.4]}}, "backward": {"rev-vdW-DF2_zero_point_change_to_the_top_eV": -0.07, "rev-vdW-DF2_prefactor_over_the_top_at_300_°C_per_s": "8.6e+12", "log10_rate_constant_per_s": {"rev-vdW-DF2": [2.8, 4.6, 5.9], "r²SCAN+rVV10": [1.5, 3.5, 5.0], "optB88-vdW": [2.9, 4.7, 5.9], "RPBE": [3.4, 5.1, 6.3], "range": [1.9, 1.6, 1.3], "range_without_RPBE": [1.4, 1.2, 0.9]}}, "from_the_gas": {"about": "Of an ideal gas that is trapped at every collision, and then either leaves or takes this step, on 15 sites a nm².", "collisions_per_site_and_s_at_10_Pa": [14000.0, 13000.0, 12000.0], "log10_chance_per_collision": {"rev-vdW-DF2": [0.0, 0.0, 0.0], "r²SCAN+rVV10": [0.0, 0.0, 0.0], "optB88-vdW": [0.0, 0.0, 0.0], "RPBE": [-3.5, -3.7, -3.7], "range": [3.5, 3.7, 3.7], "range_without_RPBE": [0.0, 0.0, 0.0]}}}, "in_rev-vdW-DF2": {"apart": {"N2H4*": "N to 1 Ir (×2)", "H*": "H to 1 Ir", "NH2NH*": "N to 2 Ir; N to 1 Ir"}, "along_the_path": {"before": {"eV_against_the_top_on_the_structures_mesh": -0.7, "parting_N1–H2_Å": 1.03, "bonded": "N to 1 Ir (×2)"}, "top": {"eV_against_the_top_on_the_structures_mesh": 0.0, "parting_N1–H2_Å": 1.47, "bonded": "N to 1 Ir (×2); H to 1 Ir"}, "after": {"eV_against_the_top_on_the_structures_mesh": -0.6, "parting_N1–H2_Å": 2.88, "bonded": "N to 1 Ir (×2); H to 1 Ir"}}, "at_the_top": {"bonds_to_the_slab_Å": {"N1–Ir(s)": [2.09], "H2–Ir(s)": [1.75], "N4–Ir(s)": [2.14]}, "own_bonds_Å": {"N1–H3": 1.03, "N1–N4": 1.45, "N4–H5": 1.03, "N4–H6": 1.03}, "bader_charge_e": 0.06, "bader_charges_e": {"N1": -0.62, "H2": 0.17, "H3": 0.37, "N4": -0.66, "H5": 0.4, "H6": 0.4}, "work_function_eV": {"clean": 5.75, "with_it": 4.55}, "d_band_centre_of_the_bonded_atoms_when_clean_eV": -2.13, "largest_move_of_a_slab_atom_Å": 0.09, "wavenumbers_cm-1": "1051i 169 221 327 401 500 626 674 889 897 1072 1158 1183 1281 1536 3270 3301 3355", "structure_Å": "N1 0.00 0.00 2.03; H2 -1.30 -0.53 1.58; H3 0.58 -0.27 2.84; N4 -0.37 1.40 2.10; H5 0.40 1.98 2.46; H6 -1.22 1.52 2.67; Ir(s) 0.66 -0.43 0.09; Ir(s) -2.14 -0.48 0.04; Ir(s) -0.72 1.94 0.06"}}, "notes": ["No barrier was sought between the gas and its adsorbed state."], "run_times": ["a search for a fragment's poses with the learned potential PET-MAD (102 atoms): 273 s on 16 vCPUs (AMD EPYC).", "a search for a step's saddles with the learned potential PET-MAD (102 atoms): 1,765 s on 16 vCPUs (AMD EPYC).", "rev-vdW-DF2 search for a saddle and its ends in our DFT code, with the learned potential PET-MAD choosing the steps (102 atoms): 1,123 s on 16 vCPUs (AMD EPYC).", "rev-vdW-DF2 relaxation of a slab in our DFT code (96 atoms): 58 s on 16 vCPUs (AMD EPYC).", "rev-vdW-DF2 single point on a slab in our DFT code, with a search for lower electronic states, 3 runs (96 to 102 atoms): 30 to 902 s each on 16 vCPUs (AMD EPYC, Intel Xeon).", "r²SCAN+rVV10 single point on a slab in our DFT code, with a search for lower electronic states, 2 runs (96 to 102 atoms): 206 to 234 s each on 16 vCPUs (AMD EPYC).", "optB88-vdW single point on a slab in our DFT code, with a search for lower electronic states, 2 runs (96 to 102 atoms): 52 to 121 s each on 16 vCPUs (AMD EPYC).", "RPBE single point on a slab in our DFT code, with a search for lower electronic states, 2 runs (96 to 102 atoms): 39 to 89 s each on 16 vCPUs (AMD EPYC).", "searches for saddles and their ends with a learned potential, and not DFT (102 atoms): 22 s on one shared H100.", "rev-vdW-DF2 force constants of an adsorbate by finite differences in our DFT code (102 atoms): 1,219 s on 16 vCPUs (AMD EPYC)."]}